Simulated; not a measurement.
{"formula": "Li2Ac3OsO9", "space_group": "P-3m1", "property": "band gap", "method": {"name": "HSE06, without phonons or spin–orbit coupling", "program": "dft", "known_error": "In our one test on a magnet of a 4d or 5d metal HSE06's gap was about 2 eV wider than the measured one, and in 44 magnetic insulators of 3d metals it missed by 0.7 eV on average."}, "notes": ["The least direct gap is taken within one spin.", "HSE06 with spin–orbit coupling isn't set up here for magnets.", "Spin–orbit coupling, which is left out, may change this gap.", "An atomic sphere holds only a third to three quarters of a 4d or 5d ion's spin.", "The remaining notes are on the crystal's structure and ground state.", "Without a U, r²SCAN can turn an insulating oxide or halide with moments into a metal.", "The magnetic orders were compared without spin–orbit coupling, which is strong on Os, and can change which is lowest.", "r²SCAN can give a metal moments that are too large, or that the real one lacks, and can choose the wrong order."], "caution": "Some of these results are doubtful; see the notes after them.", "structure": {"cell": {"a": 5.61, "c": 6.922}, "sites": [["Li", "2d", "1/3", "2/3", 0.166], ["Ac", "1a", 0, 0, 0], ["Ac", "2d", "1/3", "2/3", 0.7288], ["Os", "1b", 0, 0, 0.5], ["O", "3e", 0.5, 0, 0], ["O", "6i", 0.157, 0.843, 0.3404]], "relaxed_in": "r²SCAN", "starting_structure": "a calculated one from the Alexandria database"}, "values": {"band_gap_eV": 0.31, "gap_type": "indirect", "valence_top_at": "A", "conduction_bottom_at": "Γ", "least_direct_gap_eV": 0.4, "least_direct_gap_at": "Γ", "band_gap_with_spin_orbit_eV": null, "sizes_of_the_largest_moments_within_atomic_spheres_μB": {"Os": 0.44}}, "ground_state": {"method": "r²SCAN", "program": "dft", "energy_above_hull_meV_per_atom": 47, "band_gap_eV": 0.0, "band_gap_with_spin_orbit_eV": 0.0, "magnetic_order": "ferromagnetic"}, "notes_on_the_results": {"notes": ["Both edges belong to the majority spin.", "HSE06's state is the lower of two that were found with the d or f orbitals filled differently, by 11 meV per atom.", "HSE06 can hold up moments and open a false gap in a compound of a 4d or 5d metal that is really a metal, as many ruthenates and molybdates are.", "The remaining notes are on the crystal's structure and ground state.", "The Os ions lie on a symmetry axis and, by a rough count from the net moment, may have their d level partly filled. Uniform strains that split it led to no clearly lower state, but no run started from a Jahn–Teller distortion that alternates from ion to ion. So r²SCAN could have missed a gap that needs such a distortion, or an order of the orbitals or charges."]}, "run_times": {"this_property": ["HSE06 single point with band energies (15 atoms, 100 k-points, bands at 12 k-points, spin-polarised): 29 min on 32 vCPUs (Intel Xeon).", "PBEsol+U single point, 6 runs (15 atoms, 18 k-points, spin-polarised): 21 to 35 s each on 4 vCPUs (Intel Xeon), summing to 3.1 min.", "PBEsol+U search for the lowest filling of the orbitals (15 atoms, 18 k-points, spin-polarised, light settings): 2.2 min on 4 vCPUs (Intel Xeon).", "HSE06 single point with band energies, 3 runs (15 atoms, 100 k-points, spin-polarised): from 2.9 min (bands at 10 k-points) to 3.4 min (bands at 12 k-points) on 32 vCPUs (Intel Xeon), summing to 9.4 min.", "Together these used 21 vCPU-hours."]}}